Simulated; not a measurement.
{"fragment": "SiH4", "formula": "SiH4", "covered_by": "Cl*, 4 in the cell, or 4.0 a nm²", "face": "Rh(111)", "about": "Part of a network of reactions for the thermal atomic layer deposition of Rh on itself. The slab was cut from the crystal at rev-vdW-DF2's lattice (a = 3.811 Å), and is 6.6 Å thick, with its lowest 50% of atoms held. In rev-vdW-DF2's tests of this slab with Cl, CO and an adatom, a finer k-mesh than the energies' moved an energy of adsorption by up to 0.01 eV (0.6%), a wider cell (where the site was the same) by 0.04 eV (2.1%), and more held layers by 0.06 eV (3.0%), where the percentages are of those energies' mean size. The clean slab has no moment in rev-vdW-DF2, but r²SCAN+rVV10 has a magnetic state that is 3 meV an atom lower, which isn't used.", "method": "Plane-wave PAW DFT in our DFT code. rev-vdW-DF2 made the structures and vibrations, from starts that learned potentials proposed, and r²SCAN+rVV10, optB88-vdW and RPBE are single points on those structures. optB88-vdW is close kin to rev-vdW-DF2, so their agreement shows little. RPBE has no dispersion, so it binds large fragments too weakly, to the slab and to each other. A star marks what is adsorbed. Energies are electronic, with no zero-point energy unless they say so. PET-MAD ran with D3 dispersion. The slab is Rh64, with its lowest 32 atoms held, in a cell of 1.01 nm² by 25 Å, with a dipole correction. Its k-mesh is 2×2 shifted for structures and 3×3 shifted for energies, which are extrapolated from a Gaussian smearing of 0.2 eV. Each energy had a search for lower electronic states. rev-vdW-DF2's also tested for a magnet, and the other methods have spin only where it found one. In a bond or a structure the slab's atoms are marked (s) and the layer's (l), and z is from the slab's highest atom under the layer alone. Atoms count as bonded within 1.22 times the sum of their covalent radii plus 0.1 Å, and hollows of different stacking aren't told apart. Wavenumbers are with the slab held still, so by the reduced mass the stretch of a bond to one of its atoms is too low, by up to about half where that atom is much the lighter. The layer is held still too, so the stretch of a heavy atom's bond to one of its light atoms can be several times too low. The layer's copies are spectators, and whatever the equation names is added to them. Every structure has that same count, which stay whole on the slab but are arranged anew, and its energy is taken against the layer alone, as its own search arranged it, which needn't be the lowest way. What is added can squeeze the spectators into the rest of a small cell, which can cost more than on a wide face at this coverage. Only a metal atom that is added, bare or in a complex, may bond to spectators, and not if one of its ligands is their like. Any other bond to one counts as another species, and so as another step. Whether such a layer would form, or last at a process's temperature, isn't tested here.", "the_layer_alone_in_rev-vdW-DF2": {"copies_by_their_bonds": {"Cl to 3 Rh": 4}}, "known_errors": ["Against 9 binding energies of H, O and small molecules on Ru, Rh and Ir, derived from measurements, the mean absolute error was 0.33 eV (29% of the mean size) in rev-vdW-DF2, 0.49 (43%) in r²SCAN+rVV10, 0.33 (29%) in optB88-vdW and 0.29 (25%) in RPBE. In rev-vdW-DF2, all of them were too strong. RPBE's error is mostly that of NH₃ and two alkanes, which it binds too weakly or not at all. In rev-vdW-DF2, 7 differences between them of over 0.2 eV (0.61 on average) were 25% off, and 100% had the right sign. So rev-vdW-DF2 missed our pass mark (0.2 eV and 25%, with differences under 50% off and 85% right in sign). Trends between faces are barely tested. No measured case had a halogen, a precursor or a large ligand, or was on Mo or a compound.", "That check is of clean faces. Among spectators only two values were checked, water's binding among O on Ru and CO's barrier to burning among O on Rh (with 0.44 of a layer, against the measured 0.5), and the mean absolute error was 0.18 eV (20% of the mean size) in rev-vdW-DF2, 0.33 (37%) in r²SCAN+rVV10, 0.18 (21%) in optB88-vdW and 0.27 (30%) in RPBE. These are too few for a pass.", "A lower arrangement may exist. A fragment that is no step's reactant has seldom had such a start.", "Of 161 random states and tops on covered faces, a search twice as long from another seed found one lower by over 0.1 eV for 29 (18%), by 1.12 eV at most, and only a higher one for 25. It found one for 1 of the 2 that had none.", "In 14 random cases with no spin in the narrower cells, VASP's r²SCAN+rVV10 gave the saddles' heights over their two ends within 0.008 eV of this program's on average (1.0% of their mean size), and 0.04 eV at worst."], "search": "The learned potential PET-MAD relaxed 56 starts, and then 32 changes to the lowest. The starts brought the free molecule down onto the layer or into a hole in it, so a lower form may lie behind a barrier. Some were set aside, as it broke up (39 starts). Another learned potential relaxed the lowest again. DFT relaxed 4 of the proposed structures.", "reaction": "SiH4(g) → SiH4*", "its_energy_eV": {"covered": {"rev-vdW-DF2": -0.48, "r²SCAN+rVV10": -0.61, "optB88-vdW": -0.53, "RPBE": 0.16, "range": "0.77 eV, 173% of their mean size (0.13 eV without RPBE)", "signs": "differ, but only by RPBE's"}}, "in_rev-vdW-DF2": {"bonded": "H to 1 Rh", "bonds_to_the_slab_Å": {"H4–Rh(s)": [1.82]}, "own_bonds_Å": {"Si1–H2": 1.49, "Si1–H3": 1.49, "Si1–H4": 1.53, "Si1–H5": 1.49}, "bader_charge_e": 0.1, "bader_charges_e": {"Si1": 2.59, "H2": -0.64, "H3": -0.64, "H4": -0.57, "H5": -0.64}, "work_function_eV": {"the_layer_alone": 5.21, "with_it": 4.87}, "wavenumbers_cm-1": "54 60 120 125 200 208 735 748 835 914 916 2000 2176 2200 2204", "to_the_nearest_spectators_Å": ["Si1–Cl(l) 3.48", "Si1–Cl(l) 3.48", "Si1–Cl(l) 3.54"], "structure_Å": "Si1 0.00 0.00 3.35; H2 -1.21 -0.72 3.84; H3 0.03 1.41 3.83; H4 -0.11 0.06 1.82; H5 1.25 -0.72 3.69; Rh(s) -0.03 0.02 0.01; Cl(l) -0.04 -3.14 1.86; Cl(l) 2.70 1.61 1.86; Cl(l) -2.78 1.60 1.86"}, "notes": ["On the clean face it relaxed to SiH* + 3 H*."], "doubts": ["Some of these results are doubtful; see the notes after them."], "notes_on_the_results": {"doubts": ["In rev-vdW-DF2 1 of 4 starts of SiH4* didn't stay as they were. The lowest of those became SiH3* + H*, 0.52 eV below the given state, which may be short-lived.", "On PET-MAD 39 of 56 starts of SiH4* broke up, so it may split where it reaches the slab, as most of those starts put it in a ready hole in the layer. Its state is only the lowest that stayed whole."]}, "run_times": ["a search for a fragment's layers with the learned potential PET-MAD (80 atoms): 1,320 s on 16 vCPUs (AMD EPYC).", "anneals by molecular dynamics, and relaxations with a learned potential, and not DFT (68 atoms): 90 s on one shared H100.", "relaxations with a learned potential, and not DFT, 2 runs (68 to 73 atoms): 1 s each on one shared H100.", "rev-vdW-DF2 relaxation of a slab in our DFT code, 8 runs (68 to 73 atoms): 31 to 515 s each on 16 vCPUs (AMD EPYC, Intel Xeon).", "rev-vdW-DF2 single point on a slab in our DFT code, with a search for lower electronic states, 4 runs (68 to 73 atoms): 43 to 1,307 s each on 16 vCPUs (AMD EPYC, Intel Xeon).", "a search for a fragment's poses with the learned potential PET-MAD (69 atoms): 144 s on 16 vCPUs (AMD EPYC).", "a search for a fragment's poses among spectators with the learned potential PET-MAD (73 atoms): 441 s on 16 vCPUs (AMD EPYC).", "r²SCAN+rVV10 single point on a slab in our DFT code, with a search for lower electronic states, 2 runs (68 to 73 atoms): 140 to 452 s each on 16 vCPUs (AMD EPYC, Intel Xeon).", "optB88-vdW single point on a slab in our DFT code, with a search for lower electronic states, 2 runs (68 to 73 atoms): 76 to 184 s each on 16 vCPUs (Intel Xeon).", "RPBE single point on a slab in our DFT code, with a search for lower electronic states, 2 runs (68 to 73 atoms): 114 to 131 s each on 16 vCPUs (Intel Xeon).", "rev-vdW-DF2 force constants of an adsorbate by finite differences in our DFT code (73 atoms): 747 s on 16 vCPUs (Intel Xeon)."]}